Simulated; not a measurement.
{"formula": "Na2CaHfH8", "space_group": "I-4", "property": "band gap", "method": {"name": "HSE06, without phonons or spin–orbit coupling, but for the values that name the coupling", "program": "dft", "known_error": "In our tests on 150 semiconductors to which it gave 1 to 4 eV, HSE06 missed the measured gap by 0.3 eV on average, and was up to about 1 eV too narrow in ionic ones."}, "notes": ["HSE06's band edges were sought on its k-mesh, at points where the ground state's bands lie at or near their edges, and where its own levels pointed to a narrower gap. So a place that symmetry doesn't fix is usually taken from those bands, and is only rough.", "The change that spin–orbit coupling makes to the gap is from HSE06 made self-consistent with it.", "Coordinates of k are in the reciprocal axes of the conventional cell."], "structure": {"cell": {"a": 5.398, "c": 9.723}, "sites": [["Na", "2a", 0, 0, 0], ["Na", "2c", 0, 0.5, 0.25], ["Ca", "2b", 0, 0, 0.5], ["Hf", "2d", 0, 0.5, 0.75], ["H", "8g", 0.1415, 0.3398, 0.9127], ["H", "8g", 0.1906, 0.2145, 0.6807]], "relaxed_in": "r²SCAN", "starting_structure": "a calculated one, made by putting other elements into a structure from the Materials Project or the Crystallography Open Database and relaxing it with the learned potential PET-OMat"}, "values": {"band_gap_eV": 3.51, "gap_type": "indirect", "valence_top_at": "near k = (0.33, 0.59, 0)", "conduction_bottom_at": "zone-boundary point k = (0, 0, 1)", "least_direct_gap_eV": 4.11, "least_direct_gap_at": "zone-boundary point k = (0, 0, 1)", "band_gap_with_spin_orbit_eV": 3.48, "least_direct_gap_with_spin_orbit_eV": 4.1}, "ground_state": {"method": "r²SCAN", "program": "dft", "energy_above_hull_meV_per_atom": 69, "band_gap_eV": 2.81, "band_gap_with_spin_orbit_eV": 2.79, "magnetic_order": "none"}, "run_times": {"this_property": ["HSE06 single point with band energies, 2 runs (12 atoms): 8 s (3×3×3 k-mesh, bands at 2 k-points) and 23 s (75 k-points, bands at 5 k-points) on 16 vCPUs.", "HSE06+SOC single point with band energies (12 atoms, 3×3×3 k-mesh, bands at 2 k-points): 37 s on 16 vCPUs (AMD EPYC).", "Together these used 18 vCPU-minutes."]}}